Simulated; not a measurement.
{"formula": "InGa2Sn2", "space_group": "P4/mbm", "property": "plasma frequency and Fermi velocity", "method": {"name": "r²SCAN", "program": "The DFT code and BoltzTraP2 26.3.1", "known_error": "In our tests on 28 metals, its plasma frequencies missed the measured ones by 13% in the median and were mostly too high, most of all in the magnets Fe and FeSn, at 1.7 and 2.6 times the measured."}, "notes": ["BoltzTraP2 interpolated the bands from 1440 irreducible k-points. The sums over the Fermi surface are at 300 K, without spin–orbit coupling. The plasma frequency is Drude's, unscreened. All electrons are taken to have one mean free path λ, which isn't calculated. Correlations that make electrons heavier are left out.", "The remaining notes are on the crystal's structure and ground state.", "r²SCAN puts grey tin, the reference for Sn, about 0.1 eV per atom too far below white tin, the metal (against the real difference in Mehl et al., arXiv:2010.07168). So a metal's formation energy can be about 0.1 eV too high for each Sn atom, as our fit to measured intermetallics also finds, with a wide scatter. That changes its energy above the hull only where elemental Sn is a competing phase."], "structure": {"cell": {"a": 8.521, "c": 3.309}, "sites": [["In", "2a", 0, 0, 0], ["Ga", "4h", 0.1395, 0.6395, 0.5], ["Sn", "4g", 0.3449, 0.8449, 0]], "relaxed_in": "r²SCAN", "starting_structure": "a calculated one from the Alexandria database"}, "values": {"plasma_frequency_eV": 7.61, "rms_fermi_velocity_1e5_m_per_s": 10.4, "resistivity_times_mean_free_path_1e-16_ohm_m2": 9.49, "lowest_plasma_frequency_eV": 6.67, "highest_plasma_frequency_eV": 9.2, "resistivity_times_mean_free_path_along_best_axis_1e-16_ohm_m2": 7.06, "resistivity_times_mean_free_path_along_worst_axis_1e-16_ohm_m2": 11.5}, "ground_state": {"method": "r²SCAN", "program": "dft", "energy_above_hull_meV_per_atom": 169, "magnetic_order": "none"}, "notes_on_the_results": {"notes": ["The plasma frequency is 6.67 eV in the ab plane and 9.20 along c, with a root mean square of 7.61. On their own k-mesh, these sums have 0.49 states per eV and atom at the Fermi level.", "The resistivity times λ is 11.5 × 10⁻¹⁶ Ω m² in the ab plane and 7.06 along c, with a harmonic mean of 9.49."]}, "run_times": {"this_property": ["r²SCAN single point with band energies (10 atoms, 192 k-points, bands at 45 k-points): 18 s on 4 vCPUs (AMD EPYC).", "r²SCAN single point with band energies, 8 runs (10 atoms, 192 k-points): from 9 s (bands at 105 k-points) to 44 s (bands at 1,440 k-points) on 16 vCPUs (AMD EPYC), summing to 2.6 min.", "BoltzTraP2, band interpolation and Boltzmann transport, 5 runs (10 atoms, 8 bands): from 14 s (45 irreducible k-points) to 31 s (1,440 irreducible k-points) on 4 vCPUs (AMD EPYC), summing to 1.8 min.", "Together these used 49 vCPU-minutes."]}}